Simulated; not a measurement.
{"property": "capture of carriers at a defect's level", "host": "diamond", "formula": "C", "space_group": "Fd-3m", "defect": "Rh on a site of C", "symbol": "Rh_C", "level": "(0/-1)", "series": ["Capture at the levels of Rh_C in diamond", "Capture at the (0/-1) level of Rh_C in diamond, alone and with a neighbouring defect", "Capture at the (0/-1) level of defects on a site of C in diamond", "Capture at the (0/-1) level of Rh on a group-IV site, in several hosts"], "method": "Every value is calculated by DFT, and not measured, in our plane-wave PAW DFT code. Each is under its method's name: the screened hybrid HSE06; DD-r²SCAN, which is r²SCAN with a share of 1/ε∞ = 0.173 of unscreened exact exchange; the middle-range hybrid HISS; or plain r²SCAN, whose gap is too narrow. The cell has 216 sites, on r²SCAN's lattice, with a shifted 2×2×2 k-mesh and smooth cutoffs centred on 390 eV (HSE06 and HISS) and 450 eV (DD-r²SCAN and r²SCAN). Each charge's start came from a search of many sites, shapes and spins in r²SCAN and HSE06. HSE06 relaxed those starts. To find two states that a downhill path joins, one charge's structure is then given the other charge and relaxed. Each method relaxed both states at those spins, and followed each along the line through the minima, with closed shells kept unpolarised. Lower electronic states were searched for at both minima's structures, and not at the other points. The points take a looser SCF tolerance than the default, which moved a test's energy by under 0.2 meV. Where the carrier leaves its orbital on the defect, the difference of the two curves is extended as a straight line. Levels have Kumagai and Oba's correction (Phys. Rev. B 89, 195205), and count from that method's own band edges. Cross-sections follow Alkauskas, Yan and Van de Walle (Phys. Rev. B 90, 075202), on each method's anharmonic curves. All take HSE06's electron–phonon coupling with the bands within 26 meV of the edge, uncorrected for the cell's charge, and a point charge's Sommerfeld factor at HSE06's harmonic mean mass. That analysis is by our own code. There is no spin–orbit coupling, dispersion term, vibrational entropy or narrowing of the gap by vibrations.", "lab_check": {"result": "This kind missed most of the marks that were set before it was compared with measurements. Only its levels passed. The figures are HSE06's, mostly for Si, Ge and GaN, and no gate oxide or silicon nitride was checked.", "levels": "Passed in HSE06 and DD-r²SCAN, and missed in the other two. 55 of 57 were found, and missed by 0.13 eV on average (10% of the gap), and by up to 0.67. DD-r²SCAN's missed by 0.13, HISS's by 0.18 and r²SCAN's by 0.28. Differences within a host missed by 0.14 eV, which is 90% of their mean size, though those over 0.2 eV had the right sign in 93% of pairs. The only three in oxides (Ga₂O₃ and ZnO) were all about 0.4 eV too shallow (34 to 71% of their depth). HSE06's gaps of GaN and AlN are 8% too narrow, and the other hybrids' 5 to 16% too wide. Oxides' gaps may be further off.", "relaxation_energies": "Missed. 20 were too large by 0.17 eV on average (53% of the measured mean), as an offset and not a factor, and the other hybrids' were larger still. In GaN about 0.07 eV of that comes from how the measured ones are defined. Changes within a host were good to 28%, and those over 0.1 eV had the right sign in 96% of pairs. Ten phonon energies were 37% too low, largely as they leave out the ions beyond the cell.", "light": "Missed. All 16 energies were too low, by 0.45 eV on average (17%; DD-r²SCAN's missed by 12% and HISS's by 11%) and by up to 1.3 in ZnO, though changes over 0.2 eV within a host all had the right sign. Ten widths in GaN were within 11% on average, but their order was unreliable.", "cross_sections": "Missed badly. 30 of 44 got a value. The 16 that release under three times their relaxation energy were off by a median factor of 10, and by up to 10⁵. The other 14 were off by a median factor of about 6,000, and by up to 10¹⁰ or more, nearly all too low, as were all 7 at attractive centres.", "barriers": "Missed. The cross-sections' own had a value for only 11, which missed by 0.02 eV on average, or as much as their size. Of the 16 classical barriers on the curves, 8 were under 0.1 eV, and the rest were 0.12 to 2.3 eV. So a high barrier or a small cross-section here doesn't show that the real capture is slow."}, "known_error": "A random sample, of 69 levels of 25 defects, was repeated in HSE06 in a cell about twice as large, at one k-point. In gaps over 2 eV the levels moved by 0.3% of the gap on average, the relaxation energies by 1.5% of their mean and the barriers by 5% of theirs. In narrower gaps those were 1.3%, 7% and 27%, the last mostly in a few cases. Cross-sections typically moved under twofold, but at worst by over 10⁵ (in Ge). By the later, fuller set of those repeats, about one in nine distances between the minima, and one in seven Huang–Rhys factors, moved by 10% or more. Searching 26 crossings in all coordinates changed their barriers by about 20% of their mean, and lowered 5 by over 0.1 eV. In a small cell, VASP's HSE06 repeated 172 sums of the two relaxation energies to 0.3% of their mean in the wider gaps, and to 0.5% in the narrower. In one more it ended in another electronic state, and was 55% higher. A barrier that rests on an extended curve is rough. Searching 47 defects again, with three times the random moves, found a state that was over 0.1 eV lower at 5 of their 154 stable charges (3%), all in oxides.", "definitions": "Q is the mass-weighted distance along the straight line from the higher charge's minimum (x = 0) to the lower's (x = 1). A charge's relaxation energy is its energy at the other's structure above its own minimum. Its phonon energy is from the cell's curvature along Q about that minimum, and its Huang–Rhys factor counts the phonons in its relaxation. A barrier on the curves is the least classical energy at which the two states meet, with the carrier at its band's edge. Tunnelling or a crossing off the line can make a real activation energy far lower, and a repulsive centre's field adds to it. Marcus's is (released − λ)²/4λ, for the mean relaxation energy λ, where the two are within twofold. A capture is inverted if it releases more than the final charge's relaxation energy. Light's energies are vertical ones, between the level and that band's edge. They're given where they lie in the gap and both charges keep the carrier on the defect, and don't show that it glows. A width is at half height, for a Gaussian. It takes one vibration along the line for all those in the cell, and so is narrower than they would give wherever soft and stiff ones both take part. A cross-section is for direct capture by many phonons alone, into one final structure, and is the coefficient over √(3kT/m), with the density-of-states mass. It leaves out capture through excited or hydrogen-like states, other vibrations, Auger capture and light, so a real one can be far larger. The carrier is taken to be in its band, though many oxides trap holes by themselves. A host's atom between the sites, with an empty site beside it, has sometimes just swung aside by about 1 Å, with its bonds whole. A small v is a vacancy.", "notes_with_values_in_HSE06_unless_they_name_another_method": ["Some of these results are doubtful; see the notes after them."], "band_gap_eV": {"HSE06": 5.29, "DD-r²SCAN": 5.59, "HISS": 6.02, "r²SCAN": 4.36}, "level_above_valence_band_eV": {"HSE06": 4.2, "DD-r²SCAN": 4.41, "HISS": 4.59, "r²SCAN": 3.77}, "distance_between_the_minima_u½Å": {"HSE06": 2.23, "DD-r²SCAN": 2.21, "HISS": 2.31, "r²SCAN": 2.09}, "longest_move_of_an_atom_Å": {"HSE06": 0.19, "DD-r²SCAN": 0.19, "HISS": 0.2, "r²SCAN": 0.18}, "states": [{"charge": 0, "net_spin_μB": 1, "structure_in_HSE06": "One Rh lies on a 4-fold site of C, with 12 C at 1.83 to 2.57 Å. Only an atom's twelve nearest neighbours are counted, and others may be as near as the last.", "relaxation_energy_eV": {"HSE06": 0.34, "DD-r²SCAN": 0.35, "HISS": 0.38, "r²SCAN": 0.3}, "phonon_energy_meV": {"HSE06": 27, "DD-r²SCAN": 28, "HISS": 28, "r²SCAN": 27}, "Huang_Rhys_factor": {"HSE06": 13.0, "DD-r²SCAN": 13.0, "HISS": 14.0, "r²SCAN": 11.0}}, {"charge": -1, "net_spin_μB": 0, "structure_in_HSE06": "One Rh lies on a 4-fold site of C, with 10 C at 1.82 to 2.56 Å.", "relaxation_energy_eV": {"HSE06": 0.26, "DD-r²SCAN": 0.26, "HISS": 0.29, "r²SCAN": 0.22}, "phonon_energy_meV": {"HSE06": 34, "DD-r²SCAN": 34, "HISS": 35, "r²SCAN": 33}, "Huang_Rhys_factor": {"HSE06": 7.6, "DD-r²SCAN": 7.6, "HISS": 8.1, "r²SCAN": 6.9}}], "electron_capture": {"reaction": "Rh_C(0) + e⁻ → Rh_C(-1)", "centre": "neutral", "energy_released_eV": {"HSE06": 1.09, "DD-r²SCAN": 1.18, "HISS": 1.43, "r²SCAN": 0.59}, "barrier_on_the_curves_eV": {"HSE06": "not found, as the level stops moving", "DD-r²SCAN": "not found, as the level stops moving", "HISS": "not found, as the level stops moving", "r²SCAN": "not found, as the level stops moving"}, "Marcus's_barrier_eV": {"HSE06": 0.53, "DD-r²SCAN": 0.62, "HISS": 0.89, "r²SCAN": 0.1}, "emitted_light_eV": {"HSE06": 0.84, "DD-r²SCAN": 0.92, "HISS": 1.14, "r²SCAN": 0.36}, "absorbed_light_that_frees_the_carrier_eV": {"HSE06": 1.43, "DD-r²SCAN": 1.53, "HISS": 1.81, "r²SCAN": 0.88}, "no_cross_section": "The curves give none."}, "hole_capture": {"reaction": "Rh_C(-1) + h⁺ → Rh_C(0)", "centre": "attractive", "energy_released_eV": {"HSE06": 4.2, "DD-r²SCAN": 4.41, "HISS": 4.59, "r²SCAN": 3.77}, "barrier_on_the_curves_eV": {"HSE06": "over 2.5", "DD-r²SCAN": "over 2.5", "HISS": "over 2.5", "r²SCAN": "over 2.5"}, "Marcus's_barrier_eV": {"HSE06": "over 2.5", "DD-r²SCAN": "over 2.5", "HISS": "over 2.5", "r²SCAN": "over 2.5"}, "emitted_light_eV": {"HSE06": 3.86, "DD-r²SCAN": 4.05, "HISS": 4.21, "r²SCAN": 3.48}, "its_width_at_0_K_eV": {"HSE06": 0.24, "DD-r²SCAN": 0.24, "HISS": 0.25, "r²SCAN": 0.22}, "absorbed_light_that_frees_the_carrier_eV": {"HSE06": 4.46, "DD-r²SCAN": 4.67, "HISS": 4.88, "r²SCAN": 4.0}, "doubts_on_the_cross_section": "In HSE06 the capture releases over three times its relaxation energy, where one vibration gives far too little, and other routes usually take over. An attractive centre often captures much faster through its hydrogen-like states.", "direct_multiphonon_cross_section_at_300_K_cm²": {"HSE06": "under 1e-24", "DD-r²SCAN": "under 1e-24", "HISS": "under 1e-24", "r²SCAN": "under 1e-24"}, "in_HSE06": {"coupling_eV_per_u½Å": 0.019, "coupling_taken_at": "Rh_C(-1)", "Sommerfeld_factor_at_300_K": 16.0}}, "agreement_between_methods": {"the_level_lies": {"in the gap's upper half": "HSE06, DD-r²SCAN, HISS and r²SCAN"}, "the_electron's_capture_is": {"inverted": "HSE06, DD-r²SCAN, HISS and r²SCAN"}, "the_hole's_capture_is": {"inverted": "HSE06, DD-r²SCAN, HISS and r²SCAN"}, "range_of_λ_among_the_hybrids_as_percent_of_its_mean": 12}, "atoms_in_HSE06": {"orbital_that_takes_the_carrier": "By Löwdin's projections at x = 0.5 and one k-point, which can make like atoms differ, it has 30% on C4 (mostly p), 28% on Rh1 (mostly d) and 14% on C1 (mostly p), and 3% on the half of the atoms that is furthest from the defect.", "bonds_and_near_distances_that_change_most_Å_from_0_to_-1": ["C6–Rh1 2.495 → 2.661", "C9–Rh1 2.566 → 2.721", "C10–Rh1 2.566 → 2.722", "C8–Rh1 2.565 → 2.417", "C7–Rh1 2.565 → 2.418", "C5–Rh1 2.494 → 2.418"], "columns": "atom | place at x = 0, in Å from the defect's middle | move to x = 1, in Å | moments at x = 0 and 1, in μB", "nearest_atoms": ["Rh1 | 0.00 0.00 0.00 | 0.07 -0.07 -0.16 | 0.31 0.00", "C1 | 1.11 -1.12 -0.92 | 0.12 -0.12 -0.02 | 0.03 0.00", "C2 | 1.11 0.92 1.12 | -0.06 -0.01 -0.04 | 0.02 0.00", "C3 | -0.92 -1.11 1.11 | 0.01 0.06 -0.04 | 0.02 0.00", "C4 | -1.06 1.06 -1.06 | -0.03 0.03 0.11 | 0.24 0.00", "C5 | -1.76 -0.05 -1.76 | -0.01 0.03 0.04 | 0.02 0.00", "C6 | -1.76 1.76 0.05 | -0.04 0.04 0.01 | 0.02 0.00", "C7 | 1.89 -0.09 -1.73 | 0.03 -0.02 0.01 | 0.00 0.00", "C8 | 0.09 -1.89 -1.73 | 0.02 -0.03 0.01 | 0.00 0.00", "C9 | 0.09 1.73 1.89 | -0.01 0.00 -0.01 | 0.00 0.00", "C10 | -1.73 -0.09 1.89 | 0.00 0.01 -0.01 | 0.00 0.00"]}, "curves_in_HSE06": {"columns": "x | Q in u½Å | the cell's energy in eV above its own minimum, of Rh_C(0) | of Rh_C(-1). Brackets mark a point that the curve leaves out, as one charge's electrons are changing their state there or before it, and a dash one that wasn't obtained.", "points": ["-1.82 | -4.06 | 2.588 | (2.376)", "-1.37 | -3.05 | 1.399 | (1.252)", "-0.94 | -2.09 | 0.607 | (0.569)", "-0.74 | -1.64 | 0.351 | (0.379)", "0.00 | 0.00 | 0.000 | (0.257)", "0.25 | 0.56 | 0.019 | 0.218", "0.50 | 1.11 | 0.066 | 0.125", "0.75 | 1.67 | 0.162 | 0.037", "1.00 | 2.23 | 0.338 | 0.000", "1.50 | 3.35 | 1.010 | 0.203", "1.85 | 4.11 | 1.742 | 0.622", "2.23 | 4.97 | 2.839 | 1.413", "2.63 | 5.87 | 4.252 | 2.608"]}, "host_crystal": {"primitive_cell_Å": ["0.0000 1.7799 -1.7799", "-1.7799 -1.7799 0.0000", "0.0000 1.7799 1.7799"], "supercell_matrix": [[-3, 0, 3], [-3, 0, -3], [-3, -6, -3]], "nearest_image_Å": 10.7, "means_over_directions_in_r²SCAN": {"optical_permittivity": 5.78, "static_permittivity": 5.78}, "masses_of_one_band_and_valley_in_HSE06": {"electron": {"density_of_states": 0.48, "harmonic_mean": 0.37}, "hole": {"density_of_states": 0.61, "harmonic_mean": 0.33}}}, "notes_on_the_results": {"notes_with_values_in_HSE06_unless_they_name_another_method": ["In the search for starts Rh_C(-1) had another spin within 0.1 eV, so its spin is undecided.", "In HSE06, DD-r²SCAN, HISS and r²SCAN the level stops moving along the line before it reaches the conduction band. An excited state, which an extended curve may follow, or other motions could still take it there, so this doesn't show that electrons are captured slowly.", "In HSE06, DD-r²SCAN, HISS and r²SCAN the curves leave out one or more points at or between the minima, from where the energy or slope breaks from their trend, so barriers beyond that are less sure."]}, "run_times": ["HSE06 relaxation and search for lower electronic states in our DFT code, 3 runs (216 atoms): 26 to 34 s each on one H100.", "HSE06 in our DFT code: both charges' relaxations, the points of both curves, and the searches for lower electronic states (216 atoms): 411 s on one H100.", "HSE06 relaxation of the perfect supercell, and band edges in the primitive cell, in our DFT code (216 atoms): 9 s on one H200.", "HSE06 electron–phonon couplings with the band edges in our DFT code (216 atoms): 53 s on one H100.", "DD-r²SCAN in our DFT code: both charges' relaxations, the points of both curves, and the searches for lower electronic states (216 atoms): 568 s on one H100.", "DD-r²SCAN relaxation of the perfect supercell, and band edges in the primitive cell, in our DFT code (216 atoms): 23 s on one H200.", "HISS in our DFT code: both charges' relaxations, the points of both curves, and the searches for lower electronic states (216 atoms): 403 s on one H100.", "HISS relaxation of the perfect supercell, and band edges in the primitive cell, in our DFT code (216 atoms): 27 s on one H200.", "r²SCAN in our DFT code: both charges' relaxations, the points of both curves, and the searches for lower electronic states (216 atoms): 2,174 s on 32 vCPUs (AMD EPYC 9755).", "r²SCAN relaxation of the perfect supercell, and band edges in the primitive cell, in our DFT code (216 atoms): 22 s on 32 vCPUs (AMD EPYC)."]}